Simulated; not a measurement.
{"formula": "Y3HfSb4", "space_group": "P2/c", "property": "electric field gradients and quadrupole couplings", "method": {"name": "r²SCAN+rVV10", "program": "dft", "known_error": "In our tests on 74 crystals, 83 quadrupole couplings of various elements lay typically 10% from the measured ones, and within 25% four times in five, though small ones can be far off."}, "notes": ["The gradients are for atoms at rest. Vzz is the tensor's principal value of largest size. A coupling is the size of eQVzz/h, for the isotope's tabulated quadrupole moment Q (Stone, IAEA, INDC(NDS)-0833, 2021). A site's number counts its element's sites in the structure's order.", "Spin–orbit coupling is left out, which can move the gradients at and beside Hf and Sb. In our tests it moved some heavy elements' by next to nothing, and Bi's in Bi₂Se₃ by over half."], "caution": "Some of these results are doubtful; see the notes after them.", "structure": {"cell": {"a": 7.44, "b": 8.578, "c": 7.418, "beta": 109.54}, "sites": [["Y", "2e", 0, 0.125, 0.25], ["Y", "2e", 0, 0.6254, 0.25], ["Y", "2f", 0.5, 0.3746, 0.25], ["Hf", "2f", 0.5, 0.8745, 0.25], ["Sb", "4g", 0.2563, 0.3679, 0.5069], ["Sb", "4g", 0.2632, 0.1179, 0.9997]], "relaxed_in": "r²SCAN+rVV10", "starting_structure": "a calculated one from the Alexandria database"}, "values": {"sites": {"Y1": {"Vzz_1e21_V_per_m2": 3.2, "asymmetry": 0.36}, "Y2": {"Vzz_1e21_V_per_m2": -3.07, "asymmetry": 0.02}, "Y3": {"Vzz_1e21_V_per_m2": -0.78, "asymmetry": 0.7}, "Hf": {"Vzz_1e21_V_per_m2": 1.57, "asymmetry": 0.07, "isotope": "177Hf", "quadrupole_coupling_size_MHz": 128, "highest_NQR_line_MHz": 27.4}, "Sb1": {"Vzz_1e21_V_per_m2": 4.14, "asymmetry": 0.06, "Vzz_axis": "along its bonds to Hf and Y", "isotope": "121Sb", "quadrupole_coupling_size_MHz": 54.4, "highest_NQR_line_MHz": 16.3}, "Sb2": {"Vzz_1e21_V_per_m2": -4.17, "asymmetry": 0.21, "Vzz_axis": "towards a neighbouring Y", "isotope": "121Sb", "quadrupole_coupling_size_MHz": 54.8, "highest_NQR_line_MHz": 16.3}}}, "ground_state": {"method": "r²SCAN+rVV10", "program": "dft", "energy_above_hull_meV_per_atom": 46, "magnetic_order": "none"}, "notes_on_the_results": {"notes": ["By Löwdin's projections, Sb1's p orbital along the axis of Vzz holds 1.31 electrons, and the two across it 1.33 each on average; Sb2's p orbital along the axis of Vzz holds 1.32 electrons, and the two across it 1.31 each on average. These counts move charge from anions to cations, so they compare only between sites with like neighbours, and to about 0.03 electron. In our tests an imbalance of under 0.2 electron followed the gradient poorly.", "At Y1, Y2, Y3 and Hf, a coarser mesh of k-points may change the gradient by up to a quarter, or by 0.04 × 10²¹ V/m² where it is small."]}, "run_times": {"this_property": ["r²SCAN+rVV10 single point with electric field gradients, 2 runs (16 atoms): 37 s (192 k-points) and 89 s (432 k-points) on 16 vCPUs (Intel Xeon).", "r²SCAN+rVV10 single point (16 atoms, 192 k-points): 60 s on 16 vCPUs (Intel Xeon).", "Together these used 50 vCPU-minutes."]}}